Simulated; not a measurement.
{"formula": "KSrCrO4", "space_group": "Pnma", "property": "a calculation that gave no result", "of": {"calculation": "magnetocrystalline anisotropy", "settings": {"functional": "r2SCAN", "self-consistent": false}}, "method": {"name": "magnetocrystalline anisotropy, for the crystal as relaxed in r²SCAN+U (U = 1 eV on Cr)", "program": "dft"}, "notes": ["The remaining notes are on the crystal's structure and ground state.", "r²SCAN+U can choose the wrong magnetic order, or give one to a crystal that really has none."], "caution": "The crystal's structure or ground state is in some doubt; see the notes after the results.", "structure": {"cell": {"a": 7.418, "b": 5.746, "c": 9.977}, "sites": [["K", "4c", 0.1517, 0.25, 0.0801], ["Sr", "4c", 0.4973, 0.25, 0.8026], ["Cr", "4c", 0.2234, 0.25, 0.4173], ["O", "4c", 0.3111, 0.25, 0.5755], ["O", "4c", 0.4984, 0.25, 0.0637], ["O", "8d", 0.2091, 0.5102, 0.8309]], "relaxed_in": "r²SCAN+U (U = 1 eV on Cr)", "starting_structure": "a calculated one from the Materials Cloud three-dimensional crystals database, as copied in the data set Massive Atomic Diversity"}, "ground_state": {"method": "r²SCAN+U", "program": "dft", "energy_above_hull_meV_per_atom": 6, "magnetic_order": "ferromagnetic", "kind_of_order_is_decided_in_this_method": false}, "notes_on_the_results": {"notes": ["The anisotropy is not settled, since the spins' response to spin–orbit coupling comes out unstable. An unstable response may be the method's fault, or the calculated collinear order may be no minimum.", "The remaining notes are on the crystal's structure and ground state.", "The crystal lies 6 meV per atom above another structure of this formula, one built by analogy with a form of KSrVO₄, in space group P2_12_12_1.", "The magnetic order is undecided, since the lowest states are too close to rank with confidence.", "The gap depends on the order: in r²SCAN+U and on the same k-points, another state, with opposed spins and no net moment, has a gap that is 0.31 eV wider.", "In our tests on oxides of tetravalent or pentavalent Cr, so narrow a gap in r²SCAN with a U was typically a quarter of HSE06's. So it may be several times too narrow, though the only one that we could set against measurement was too wide."]}, "run_times": {"this_calculation": ["r²SCAN single point with force-theorem magnetic anisotropy, stopped by an error, 3 runs (28 atoms, 54 k-points, spin-polarised): 67 s to 2.9 min each on 16 vCPUs (AMD EPYC), summing to 5.9 min."]}}